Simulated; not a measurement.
{"material": "amorphous SiO₂/largely crystalline HfO₂ with an oxide layer of Ba", "family": "dipole layers between amorphous silica and largely crystalline hafnia", "design": {"dopant": "Ba", "codopant": null, "share": 50}, "added_cations_1e14_per_cm2": {"Ba": 7.26}, "method": "Learned potentials made this structure. NEP89 quenched the two films, and PET-MAD relaxed them, and then, with every mass set to 25 u, melted the middle of the stack at 5000 K, held it at 3200 K for 4.5 ps, cooled it to 1400 K in 9 ps and then to 100 K, and relaxed it. r²SCAN at 500 eV (PAW, Γ point, dipole correction) then relaxed it for up to 12 steps, towards 0.12 eV/Å. Atoms tagged 0 stayed where the potentials put them, and those tagged 2 moved as one body. The undoped stacks' and crystalline oxides' values were calculated beforehand in the DFT code, with the same PAW files. A threshold shift is the vacuum step of a blank, which is the same stack with a layer of HfO₂, less this stack's.", "check_against_measurements": "This method missed its check: for six elements, differences between mean shifts were 0.32 V off, where 0.25 was allowed and predicting no change gives 0.44. That supports a large change's direction, and not its size. The other quantities are unchecked. No measured shift was compared for Ba.", "limits": "There is no silicon channel, gate metal or fixed charge, and the layer was put at the interface by hand. The potentials have no explicit long-range electrostatics. PET-MAD's energies favour large dipoles more than r²SCAN's do, so it probably exaggerates differences between layers. The slab's free faces can set its gap. The melt's height is fixed by an assumed volume for each oxide, which the added thickness mostly repeats.", "note": "This is one small glass. Its step scatters from glass to glass by 0.6 to 1.2 V, depending on the layer, so only the mean of many is a prediction. A state's shares are as the DFT code divides it among the atoms, and another division would give other shares.", "zero_of_the_shifts": "The blank only adds HfO₂ to HfO₂, which should shift nothing, yet its vacuum step lies 0.26 ± 0.05 V from that of the stack with no layer, for an unknown cause. So the zero of these shifts is unsure by about that much, and those from the blank were mostly more negative than the measured ones.", "threshold_shift_of_all_cells_V": {"mean": -1.329, "standard_error": 0.079, "cells": 126, "mean_from_the_stack_with_no_layer": -1.066}, "r2SCAN": {"vacuum_step_hafnia_less_silica_eV": -0.515, "slab_gap_eV": 3.823, "highest_filled_state_shares": {"Si": 0.02, "O": 0.95, "Hf": 0.0, "Ba": 0.02}, "lowest_empty_state_shares": {"Si": 0.0, "O": 0.39, "Hf": 0.61, "Ba": 0.0}, "threshold_shift_V": -1.269, "largest_force_left_eV_per_angstrom": 0.119, "dopants": {"Ba": {"effective_coordination_number": 5.76, "oxygen_bond_angstrom": 2.704, "share_of_its_oxygens_on_Si": 0.61, "share_of_its_oxygens_on_Hf": 0.46}}, "Si_O_Si_bridges": 42, "oxygens_on_one_Si": 12, "O_O_bonds": 0}, "structure_from_the_learned_potentials": {"cell_angstrom": [10.5, 10.5, 30.0], "elements": "Si Si Si O O Si O Si O O O O O Si O Si O Si O O O Si O O Si O O O O O Si Si Si O Si Si O Si O O O O Si O Si O O O O O Si Si O O O Si Si O O O Si O O Si O O O O O O O O O O Hf O Hf Hf Hf O O Hf O O O O O O Hf Hf O Hf Hf O O Hf Hf O O Hf Hf Hf O O O Hf O Hf O Hf Hf O O O O O Hf O O Hf O O O O O O O O O O Hf O O O O O Hf O O Hf O O O Hf O Ba Ba O Ba O O Ba Ba Ba O O O O Ba Ba", "tags": "0111111110000101010111011111001000110011111001111100000000010000100101112111222211211221122121221212212121112212111211221111212112112221212222211111111111111111", "positions_angstrom": [[6.223, 4.49, 6.722], [6.131, 4.484, 9.789], [8.345, 2.926, 10.544], [4.23, 4.833, 13.078], [9.069, 6.264, 12.673], [1.842, 5.454, 10.656], [0.944, 5.052, 9.383], [0.067, 6.874, 12.574], [1.035, 5.612, 12.071], [4.187, 0.811, 6.071], [7.568, 8.087, 6.173], [6.368, 3.982, 8.25], [7.666, 4.291, 5.974], [2.95, 8.865, 17.022], [9.73, 7.758, 7.654], [4.077, 9.741, 11.379], [4.166, 2.169, 8.266], [8.185, 0.799, 12.396], [9.373, 4.705, 7.908], [9.769, 0.51, 12.246], [4.263, 10.207, 12.923], [3.69, 1.146, 13.675], [4.89, 8.663, 6.526], [2.121, 0.986, 14.017], [7.752, 7.289, 12.849], [5.472, 5.954, 9.943], [7.19, 7.41, 11.276], [7.287, 0.062, 11.14], [3.679, 10.112, 8.365], [10.27, 10.38, 7.382], [7.523, 0.241, 9.524], [9.988, 9.17, 8.396], [6.169, 7.696, 6.982], [6.127, 0.39, 8.547], [6.044, 7.467, 10.158], [4.109, 3.795, 11.908], [9.416, 6.224, 5.625], [9.2, 7.764, 6.12], [9.94, 3.255, 10.318], [3.705, 2.309, 12.49], [4.206, 9.915, 17.074], [0.265, 7.996, 11.369], [1.523, 8.327, 10.396], [8.571, 9.499, 9.073], [10.389, 3.931, 8.921], [4.932, 8.525, 10.774], [8.137, 1.761, 9.406], [7.655, 4.362, 10.328], [2.383, 6.948, 10.241], [8.364, 8.678, 13.369], [9.216, 4.729, 6.278], [3.746, 9.859, 6.745], [6.428, 7.874, 8.606], [5.076, 3.48, 6.116], [2.205, 9.547, 6.204], [0.645, 10.102, 6.049], [0.906, 2.618, 6.379], [0.977, 9.071, 9.016], [0.717, 1.18, 5.577], [5.266, 3.52, 10.764], [3.995, 2.358, 6.645], [5.842, 6.102, 6.684], [2.51, 2.918, 6.253], [4.596, 0.791, 9.028], [4.31, 0.657, 10.585], [0.59, 2.769, 7.999], [10.373, 3.712, 5.702], [2.479, 9.426, 11.142], [10.183, 8.895, 5.354], [1.515, 9.683, 16.921], [7.648, 0.765, 13.9], [3.312, 7.627, 16.094], [9.793, 4.62, 22.824], [10.091, 3.707, 19.708], [8.219, 4.748, 19.131], [2.856, 5.96, 18.94], [1.044, 0.485, 23.117], [6.293, 8.394, 24.214], [2.789, 3.147, 24.216], [6.293, 9.868, 22.825], [6.222, 0.483, 18.916], [9.672, 1.878, 20.395], [6.292, 1.895, 22.632], [1.042, 0.972, 20.95], [4.504, 8.429, 20.704], [4.541, 1.851, 24.589], [1.042, 1.856, 24.589], [4.533, 0.578, 20.982], [6.352, 1.666, 20.51], [9.792, 3.149, 24.217], [2.794, 9.87, 22.831], [9.762, 7.441, 20.421], [6.289, 3.146, 24.216], [9.808, 6.12, 18.828], [1.043, 7.104, 24.59], [9.796, 8.398, 24.218], [4.595, 9.794, 19.163], [2.793, 1.898, 22.631], [4.636, 1.468, 14.915], [4.542, 0.484, 23.116], [4.54, 5.732, 23.11], [7.869, 9.193, 18.166], [6.296, 7.144, 22.627], [4.458, 5.914, 20.989], [8.038, 1.851, 24.588], [0.966, 9.935, 18.994], [5.954, 8.319, 18.653], [2.923, 1.889, 20.552], [8.043, 7.101, 24.583], [1.042, 5.737, 23.114], [6.242, 7.216, 20.443], [1.038, 4.298, 24.643], [7.965, 4.496, 17.2], [7.71, 2.926, 19.794], [4.77, 3.01, 20.38], [4.541, 4.292, 24.638], [1.058, 4.899, 18.884], [7.944, 0.005, 16.734], [9.798, 1.9, 22.633], [2.793, 8.396, 24.216], [2.825, 8.531, 18.687], [6.244, 5.592, 19.124], [1.057, 8.589, 20.584], [8.101, 0.714, 21.04], [8.041, 4.293, 24.639], [8.106, 5.928, 20.946], [9.795, 9.87, 22.83], [10.168, 0.934, 18.763], [2.429, 3.417, 19.375], [6.292, 4.618, 22.824], [2.761, 7.3, 20.499], [7.837, 7.775, 16.844], [4.544, 7.099, 24.583], [2.791, 7.147, 22.63], [9.803, 7.15, 22.63], [2.832, 0.622, 19.025], [8.041, 5.732, 23.112], [1.058, 6.012, 20.899], [2.789, 4.62, 22.828], [8.042, 0.482, 23.117], [4.545, 9.541, 24.641], [8.041, 9.542, 24.642], [1.045, 9.546, 24.646], [4.372, 4.589, 19.212], [2.824, 4.198, 10.905], [5.858, 6.227, 16.437], [9.529, 6.178, 16.005], [7.936, 8.372, 20.305], [10.192, 9.944, 14.639], [4.621, 3.954, 17.38], [9.845, 8.758, 18.701], [2.551, 5.681, 14.744], [2.796, 1.996, 16.743], [6.909, 2.194, 16.226], [0.614, 7.324, 14.01], [6.722, 6.765, 13.969], [8.022, 2.414, 12.004], [1.094, 4.678, 16.948], [6.265, 9.398, 14.851], [1.304, 1.519, 11.388]]}, "structure_after_r2SCAN": {"cell_angstrom": [10.5, 10.5, 30.0], "elements": "Si Si Si O O Si O Si O O O O O Si O Si O Si O O O Si O O Si O O O O O Si Si Si O Si Si O Si O O O O Si O Si O O O O O Si Si O O O Si Si O O O Si O O Si O O O O O O O O O O Hf O Hf Hf Hf O O Hf O O O O O O Hf Hf O Hf Hf O O Hf Hf O O Hf Hf Hf O O O Hf O Hf O Hf Hf O O O O O Hf O O Hf O O O O O O O O O O Hf O O O O O Hf O O Hf O O O Hf O Ba Ba O Ba O O Ba Ba Ba O O O O Ba Ba", "tags": "0111111110000101010111011111001000110011111001111100000000010000100101112111222211211221122121221212212121112212111211221111212112112221212222211111111111111111", "positions_angstrom": [[6.223, 4.49, 6.722], [6.14, 4.432, 9.792], [8.354, 2.9, 10.559], [4.338, 4.672, 13.017], [9.177, 6.062, 12.47], [1.944, 5.406, 10.556], [0.984, 5.027, 9.324], [0.14, 6.754, 12.474], [1.166, 5.536, 11.981], [4.187, 0.811, 6.071], [7.568, 8.087, 6.173], [6.368, 3.982, 8.25], [7.666, 4.291, 5.974], [2.989, 8.437, 16.601], [9.73, 7.758, 7.654], [4.099, 9.656, 11.319], [4.166, 2.169, 8.266], [8.128, 0.708, 12.341], [9.373, 4.705, 7.908], [9.697, 0.372, 12.188], [4.252, 10.09, 12.862], [3.635, 1.022, 13.548], [4.89, 8.663, 6.526], [2.054, 0.843, 13.825], [7.842, 7.053, 12.65], [5.445, 5.886, 9.933], [7.309, 7.287, 11.096], [7.218, 0.02, 11.088], [3.679, 10.112, 8.365], [10.27, 10.38, 7.382], [7.512, 0.231, 9.501], [9.988, 9.17, 8.396], [6.169, 7.696, 6.982], [6.127, 0.39, 8.547], [6.06, 7.386, 10.12], [4.147, 3.67, 11.829], [9.416, 6.224, 5.625], [9.2, 7.764, 6.12], [9.942, 3.257, 10.317], [3.636, 2.212, 12.382], [4.264, 9.452, 16.67], [0.316, 7.896, 11.296], [1.562, 8.261, 10.332], [8.571, 9.499, 9.073], [10.389, 3.931, 8.921], [4.977, 8.428, 10.79], [8.153, 1.742, 9.408], [7.655, 4.333, 10.348], [2.447, 6.909, 10.12], [8.405, 8.424, 13.244], [9.216, 4.729, 6.278], [3.746, 9.859, 6.745], [6.428, 7.874, 8.606], [5.076, 3.48, 6.116], [2.205, 9.547, 6.204], [0.645, 10.102, 6.049], [0.906, 2.618, 6.379], [0.977, 9.071, 9.016], [0.717, 1.18, 5.577], [5.315, 3.379, 10.704], [3.995, 2.358, 6.645], [5.842, 6.102, 6.684], [2.51, 2.918, 6.253], [4.596, 0.791, 9.028], [4.346, 0.589, 10.573], [0.59, 2.769, 7.999], [10.373, 3.712, 5.702], [2.511, 9.352, 11.072], [10.183, 8.895, 5.354], [1.562, 9.254, 16.519], [7.506, 0.568, 13.789], [3.366, 7.202, 15.681], [9.819, 4.102, 22.366], [10.068, 3.241, 19.336], [8.219, 4.254, 18.699], [2.829, 5.494, 18.49], [1.07, -0.034, 22.658], [6.319, 7.875, 23.755], [2.815, 2.628, 23.758], [6.319, 9.349, 22.366], [6.279, -0.068, 18.493], [9.715, 1.376, 19.916], [6.319, 1.376, 22.173], [1.064, 0.428, 20.488], [4.507, 7.924, 20.291], [4.567, 1.332, 24.131], [1.069, 1.337, 24.131], [4.581, 0.071, 20.536], [6.398, 1.155, 20.054], [9.819, 2.63, 23.758], [2.82, 9.352, 22.372], [9.772, 6.959, 19.993], [6.316, 2.627, 23.757], [9.806, 5.654, 18.39], [1.069, 6.585, 24.131], [9.822, 7.879, 23.76], [4.62, 9.289, 18.754], [2.819, 1.379, 22.172], [4.525, 1.339, 14.808], [4.569, -0.035, 22.657], [4.567, 5.213, 22.651], [7.864, 8.711, 17.793], [6.322, 6.625, 22.169], [4.462, 5.402, 20.542], [8.065, 1.332, 24.129], [1.015, 9.459, 18.596], [5.947, 7.796, 18.243], [2.968, 1.392, 20.112], [8.07, 6.582, 24.124], [1.068, 5.218, 22.655], [6.245, 6.694, 20.001], [1.065, 3.779, 24.184], [7.956, 4.056, 16.772], [7.716, 2.369, 19.198], [4.805, 2.472, 19.846], [4.567, 3.773, 24.179], [1.032, 4.426, 18.51], [8.025, -0.469, 16.385], [9.825, 1.381, 22.174], [2.82, 7.877, 23.758], [2.845, 8.065, 18.257], [6.239, 5.068, 18.7], [1.089, 8.081, 20.161], [8.152, 0.217, 20.569], [8.067, 3.774, 24.18], [8.115, 5.412, 20.498], [9.821, 9.351, 22.371], [10.312, 0.537, 18.258], [2.409, 2.955, 19.02], [6.318, 4.099, 22.366], [2.771, 6.812, 20.059], [7.834, 7.304, 16.473], [4.57, 6.58, 24.124], [2.818, 6.628, 22.171], [9.83, 6.631, 22.172], [2.879, 0.144, 18.6], [8.068, 5.214, 22.653], [1.063, 5.511, 20.464], [2.816, 4.101, 22.369], [8.069, -0.037, 22.658], [4.571, 9.022, 24.182], [8.068, 9.023, 24.183], [1.071, 9.027, 24.188], [4.345, 4.116, 18.783], [2.934, 4.163, 10.781], [5.824, 5.734, 15.978], [9.468, 5.735, 15.584], [7.935, 7.859, 19.907], [10.082, 9.724, 14.608], [4.53, 3.56, 16.943], [9.851, 8.339, 18.332], [2.451, 5.241, 14.562], [2.524, 1.673, 16.45], [6.774, 1.77, 16.13], [0.623, 7.162, 13.93], [6.778, 6.432, 13.664], [8.044, 2.348, 12.007], [1.043, 4.111, 16.583], [6.208, 9.036, 14.605], [1.216, 1.389, 11.342]]}, "run_times": ["melt and quench of 2 cells with the learned potential PET-MAD, 64 runs (160 atoms): 2,282 to 7,462 s each on 4 vCPUs (AMD EPYC, Intel Xeon).", "r²SCAN relaxation, 126 runs (160 atoms): 100 to 864 s each on 16 vCPUs (AMD EPYC, Intel Xeon).", "HSE06 single point, 4 runs (160 atoms): 441 to 710 s each on 16 vCPUs (AMD EPYC, Intel Xeon)."]}